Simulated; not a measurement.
{"formula": "TaMnCoAl", "space_group": "F-43m", "property": "Raman spectrum", "method": {"name": "harmonic modes at Γ, from force constants, Born charges and Raman tensors by perturbation theory in r²SCAN, with Placzek's formula for a powder's areas at 532 nm and 300 K, off resonance", "program": "The DFT code, with our own scripts for the modes, their symmetries and their areas", "known_error": "In our tests on 40 insulators, half of 110 measured Raman lines were met within 1.4%, and nine in ten within 7%."}, "notes": ["Strongest means of largest area. Widths aren't calculated, and a narrow line may stand taller.", "Stability away from Γ wasn't calculated.", "The values leave out spin–orbit coupling.", "The remaining notes are on the crystal's structure and ground state.", "r²SCAN puts the magnetic metals Cr, Fe and Co too low in energy beside many of their compounds, so one that has been made can seem unstable, most of all where that element is among its competing phases.", "In an intermetallic compound, boride, carbide or silicide of a transition metal, the gap in r²SCAN can be too wide as well as too narrow."], "caution": "Some of these results are doubtful; see the notes after them.", "values": {"lines_allowed_by_symmetry": 3, "strongest_line_cm-1": null, "strongest_line_percent_of_area": null, "strongest_line_efficiency_1e-9_per_cm_per_sr": null, "total_efficiency_1e-9_per_cm_per_sr": null, "lines": [{"frequency_cm-1": 214, "symmetry": "T2", "area_percent_of_strongest": null, "kinetic_energy_and_motion": "Ta 42%, Co 36%, Mn 18%"}, {"frequency_cm-1": 296, "symmetry": "T2", "area_percent_of_strongest": null, "kinetic_energy_and_motion": "Mn 49%, Co 45%"}, {"frequency_cm-1": 343, "symmetry": "T2", "area_percent_of_strongest": null, "kinetic_energy_and_motion": "Al 82%, Mn 16%"}], "optical_modes_by_where_symmetry_allows_them": {"Raman and infrared": "3T2"}, "mean_electronic_permittivity": 31.48}, "structure": {"cell": {"a": 5.898}, "sites": [["Ta", "4a", 0, 0, 0], ["Mn", "4c", 0.25, 0.25, 0.25], ["Co", "4d", 0.75, 0.75, 0.75], ["Al", "4b", 0.5, 0.5, 0.5]], "relaxed_in": "r²SCAN", "starting_structure": "a calculated one from the Open Quantum Materials Database"}, "ground_state": {"method": "r²SCAN", "program": "dft", "energy_above_hull_meV_per_atom": 59, "magnetic_order": "none"}, "notes_on_the_results": {"notes": ["In r²SCAN the least direct gap is only 0.55 eV, under our limit of 0.7 eV, below which a response of third order depends strongly on the gap, and may not be converged. So the lines' areas are unsettled, and nothing that rests on them counts as a value.", "By the unsettled areas, the line of largest area, at 214 cm⁻¹ and of symmetry T2, has an efficiency of 4041 × 10⁻⁹ per cm and steradian, and 97% of the area of all the transverse lines. Together, they have 4169 × 10⁻⁹ per cm and steradian.", "With a least direct gap of only 0.55 eV in r²SCAN, the Raman strengths are rough, and in our test a gap of 1.2 eV gave ZnO the wrong strongest line. They grow fast as a gap narrows, so any error in the gap shows in them, and a laser of 2.33 eV that is near the real gap, or above it, gives other strengths, by resonance.", "Polar modes are given at their transverse frequencies, with only the Raman area that is scattered within about 15 cm⁻¹ of those. Their longitudinal and oblique waves scatter at other frequencies, up to 382 cm⁻¹, and are left out of the lines, the total and the shares."]}, "run_times": {"this_property": ["r²SCAN DFPT Γ-point phonons, permittivity and Born charges with their ground state (4 atoms, 9×9×9 k-mesh, further k-points of its own for the field's response): 42 s on 4 vCPUs (Intel Xeon).", "r²SCAN DFPT Raman tensors and χ⁽²⁾ with their ground state (4 atoms, 6×6×6 k-mesh, 10×10×10 k-mesh for the density and further k-points of its own for the field's response): 22 s on 16 vCPUs (AMD EPYC).", "Together these used 8.7 vCPU-minutes."]}}